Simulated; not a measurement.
{"formula": "Ag2SeO3", "space_group": "P2_1/c", "property": "point defect", "of": {"defect": "N on O's site", "site": ["O", "4e", 0.3124, 0.2186, 0.812]}, "method": {"name": "r²SCAN supercell at one k-point, searched from several starting structures in PBEsol, corrected for its size, and set against HSE06's band edges", "program": "VASP 6.6.1, with our DFT code for the band edges and the permittivity, and pydefect 0.10.1 for the correction", "known_error": "Twenty-four acceptors' levels were 0.26 eV from measured ones on average, and mostly too deep; formation energies were 0.5 eV off for Schottky and Frenkel pairs, nearly all in halides, and a like calculation of neutral oxygen vacancies was 0.8 eV off."}, "notes": ["Each charge's spin was chosen at a k-point that splits degenerate levels, and in PBEsol unless another came close there, so a higher one may be the true one. Only the nearest neighbours are listed, so longer bonds may be left out. HSE06 often makes so wide a gap too narrow, by a few tenths of an eV or, in the widest, by over 2 eV, so levels may lie further from one edge or both than is given, and one just inside the true gap may be missed. The edges' error also passes into the formation energies of charged states, and of those with a shallow or localised carrier.", "The remaining notes are on the crystal's structure and ground state.", "r²SCAN puts Cu's and Ag's filled d levels too high, so such a compound's gap is typically 0.8 to 1.5 eV too narrow, and can close."], "caution": "Some of these results are doubtful; see the notes after them.", "structure": {"cell": {"a": 4.821, "b": 10.358, "c": 6.986, "beta": 89.7}, "sites": [["Ag", "4e", 0.2293, 0.0848, 0.1271], ["Ag", "4e", 0.2217, 0.7492, 0.0965], ["Se", "4e", 0.2515, 0.0924, 0.6578], ["O", "4e", 0.1034, 0.6064, 0.8557], ["O", "4e", 0.2739, 0.5347, 0.313], ["O", "4e", 0.3124, 0.2186, 0.812]], "relaxed_in": "r²SCAN", "starting_structure": "a calculated one from the Materials Project"}, "values": {"host_band_gap_eV": 3.35, "stable_charges": null, "transition_levels": [{"charges": "+1/0", "above_valence_band_eV": null, "below_conduction_band_eV": null}, {"charges": "0/-1", "above_valence_band_eV": null, "below_conduction_band_eV": null}], "formation_energy_with_fermi_level_at_valence_band_top_eV": {"+1": null, "0": null, "-1": 5.15}, "formation_energy_with_fermi_level_in_mid_gap_eV": 3.48, "growth_for_these_energies": {"chemical_potentials_from_elements_at_0_K_eV": {"N": -1.03, "O": -0.99}, "in_equilibrium_with": ["N₂ gas at 1000 K and 1 bar", "solid Ag₂Se from the Materials Project"]}, "unpaired_electrons": {"+1": null, "0": 1, "-1": 0}}, "ground_state": {"method": "r²SCAN", "program": "our DFT code", "energy_above_hull_meV_per_atom": 0, "magnetic_order": "none"}, "notes_on_the_results": {"notes": ["Charges from +3 to −1 were calculated, in a supercell of 96 atoms whose images lie 11.9 Å apart. There, at one mean-value k-point, away from Γ, VASP relaxed 18 defect structures with PBEsol, and then, with r²SCAN, the best at each charge that the defect held. A relaxation stops, often at its first step in the second functional, once it is predicted to gain under 4 meV more in the first or 8 meV in the second, and that gain is counted. One that runs out of steps may have up to 50 meV left. The size correction (after Kumagai and Oba) uses a static permittivity of 8.4 to 11.7 by axis. Of three sites it is on the one that is lowest at a charge of −1, by 0.03 and 0.19 eV in PBEsol. Its other charges were started only there, and on another site its levels may differ.", "Aligned by the mean electrostatic potential, HSE06's valence-band top lies 0.82 eV below r²SCAN's, and its conduction-band bottom 0.35 eV above r²SCAN's, whose gap is 2.18 eV with the supercell's settings. Unless it is said below, a deep level stays put while those edges move, so its depth changes by that edge's shift.", "At a charge of −1, it has 1 Se at 1.77 Å and 4 Ag at 2.25 to 2.36 Å, where O had 1 Se at 1.72 Å and 2 Ag at 2.36 to 2.45 Å, and lies 0.3 Å off the site. At a charge of 0, with one unpaired electron and 41% of the atoms' spin on one N and one Ag, it has 1 Se at 1.81 Å and 4 Ag at 2.26 to 2.37 Å, where O had 1 Se at 1.72 Å and 2 Ag at 2.36 to 2.45 Å. At a charge of +1, with two unpaired electrons, it has 1 Se at 1.85 Å and 4 Ag at 2.26 to 2.41 Å, where O had 1 Se at 1.72 Å and 2 Ag at 2.36 to 2.45 Å.", "By these energies the crystal can't form from O₂ at 1000 K and 1 bar (−1.10 eV for O), so the growth that needs the least of that gas is taken, whether or not it is the best.", "The following capture's numbers are only for information, and aren't settled, since the energy of one of its two charges isn't. At a charge of 0 the defect can capture an electron from the conduction-band bottom, which frees 1.91 eV. The atoms then move, by 5.6 amu^½ Å in mass-weighted distance, and give 0.47 eV to phonons, so the emission peaks at 1.44 eV. Of that relaxation, 0.21 eV is the correction for the cell's size, mostly for the ions' polarisation beyond it. The motion and its forces are only those within the cell. By the forces that set off that motion, the phonons' mean energy is 43 meV. That makes the band 0.33 eV wide at half its height in the cold, and 0.40 eV at 300 K. The classical barrier to capture and the Huang–Rhys factor are too sensitive to the small forces that were left on the initial structure to be given. Any error in HSE06's gap passes into these energies. Stiff modes rule the phonons' mean energy, and far softer ones the atoms' motion, so a Huang–Rhys factor made from that energy couldn't be trusted. In our tests in GaN, this method's emission peaks were 0.15 to 0.9 eV too low.", "This method gives each carrier all of its band edge's move from r²SCAN to HSE06, or none of it, though a carrier may really take a part. Carriers that several atoms near the defect share are given none, which may leave the calculated state too low at a charge of +1 and 0. Carriers in a wide orbital are given all of it, which raises the calculated state by 1.6 eV at a charge of +3, and may be too much. So the energy at a charge of +3, +1 or 0 turns on that, and isn't settled. That leaves the list of stable charges and the levels (+1/0) and (0/−1) unsettled.", "With two or more holes, this defect may have a lower structure than the search found, since the atoms around it can then bond or move in more ways than were tried. So the values that this is likeliest to change aren't given, and the others are for the structures that were found."]}, "run_times": {"this_property": ["Our DFT code, r²SCAN single point (24 atoms, 36 k-points): 17 s on 4 vCPUs (AMD EPYC).", "Our DFT code, HSE06 single point with band energies (24 atoms, 45 k-points, bands at 3 k-points): 5.8 min on 16 vCPUs (AMD EPYC).", "Our DFT code, r²SCAN single point with band energies (24 atoms, 72 k-points, bands at 4 k-points): 13 s on 16 vCPUs (AMD EPYC).", "Our DFT code, r²SCAN DFPT Γ-point phonons, permittivity and Born charges with their ground state (24 atoms, 48 k-points, further k-points of its own for the field's response): 2.4 min on 16 vCPUs (AMD EPYC).", "pydefect, finite-size charge corrections, 28 runs: 2 to 4 s each on 4 vCPUs (AMD EPYC), summing to 81 s.", "Its runs, timed or not, include those on the perfect crystal, and any on an element, but not those behind its hull of competing phases."]}}